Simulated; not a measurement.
{"formula": "Cs2PtC2", "space_group": "P-3m1", "property": "Bader charges", "method": {"name": "r²SCAN, with Bader's analysis of the density", "program": "our DFT code", "known_error": "In our tests on over 100 crystals, our DFT code's and VASP's mean charges of an element differed by 0.01 e in the median, and by about 0.3 e at most, in perchlorates, where our DFT code's match a calculation with all the electrons."}, "notes": ["A Bader charge is not an oxidation state: in a salt it's usually smaller, and in an alloy it also counts how the atoms share the space.", "Our own script averages the atoms' charges, and gives any maximum of the density on a bond between two like atoms of a non-metal or metalloid to those atoms.", "The values leave out spin–orbit coupling.", "The remaining notes are on the crystal's structure and ground state.", "In an intermetallic compound, boride, carbide or silicide of a transition metal, the gap in r²SCAN can be too wide as well as too narrow.", "With spin–orbit coupling a gap in r²SCAN is usually too narrow, so it needn't be nearer the real one than the gap without."], "values": {"mean_charges_e": {"Cs": 0.78, "Pt": -0.36, "C": -0.6}, "mean_basin_volumes_Å3": {"Cs": 39.0, "Pt": 34.2, "C": 16.2}}, "structure": {"cell": {"a": 5.69, "c": 5.216}, "sites": [["Cs", "2d", "1/3", "2/3", 0.2757], ["Pt", "1a", 0, 0, 0], ["C", "2c", 0, 0, 0.3786]], "relaxed_in": "r²SCAN", "starting_structure": "a measured one from the Crystallography Open Database"}, "ground_state": {"method": "r²SCAN", "program": "our DFT code", "energy_above_hull_meV_per_atom": 0, "magnetic_order": "none"}, "run_times": {"this_property": ["Our DFT code, r²SCAN single point with Bader charges (5 atoms, 336 k-points): 6 s on 4 vCPUs (AMD EPYC)."]}}